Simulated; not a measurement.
{"formula": "FeCo3Al4", "space_group": "P4/mmm", "property": "electric field gradients and quadrupole couplings", "method": {"name": "r²SCAN", "program": "dft", "known_error": "In our tests on 74 crystals, none a known magnet or with a U, 83 quadrupole couplings lay typically 10% from the measured ones, but small ones can be far off, and in four salts with nearly degenerate d orbitals Fe's Mössbauer splittings were mostly 1.6 to 3 times too large."}, "notes": ["The gradients are for atoms at rest. Vzz is the tensor's principal value of largest size. A coupling is the size of eQVzz/h, for the isotope's tabulated quadrupole moment Q (Stone, IAEA, INDC(NDS)-0833, 2021). A site's number counts its element's sites in the structure's order.", "The gradients are those of the magnetic state, whose order, uneven filling of the orbitals or slight distortion can give a site a gradient or an asymmetry that the structure's symmetry forbids. Where it makes a site's atoms differ, the largest is given. An NQR line leaves out the hyperfine field of that order, which would split it.", "The remaining notes are on the crystal's structure and ground state.", "r²SCAN puts the magnetic metals Cr, Fe and Co too low in energy beside many of their compounds, so one that has been made can seem unstable, most of all where that element is among its competing phases.", "r²SCAN can give a metal moments that are too large, or that the real one lacks, and can choose the wrong order."], "caution": "Some of these results are doubtful; see the notes after them.", "structure": {"cell": {"a": 2.796, "c": 11.934}, "sites": [["Fe", "1a", 0, 0, 0], ["Co", "1b", 0, 0, 0.5], ["Co", "2g", 0, 0, 0.2575], ["Al", "2h", 0.5, 0.5, 0.1355], ["Al", "2h", 0.5, 0.5, 0.3783]], "relaxed_in": "r²SCAN", "starting_structure": "a calculated one from the Alexandria database"}, "values": {"sites": {"Fe": {"Vzz_1e21_V_per_m2": -4.2, "asymmetry": 0.0}, "Co1": {"Vzz_1e21_V_per_m2": 1.52, "asymmetry": 0.0, "isotope": "59Co", "quadrupole_coupling_size_MHz": 15.5, "highest_NQR_line_MHz": 3.31}, "Co2": {"Vzz_1e21_V_per_m2": 1.96, "asymmetry": 0.0, "isotope": "59Co", "quadrupole_coupling_size_MHz": 19.9, "highest_NQR_line_MHz": 4.26}, "Al1": {"Vzz_1e21_V_per_m2": -0.51, "asymmetry": 0.0, "Vzz_axis": "along c", "isotope": "27Al", "quadrupole_coupling_size_MHz": 1.82, "highest_NQR_line_MHz": 0.545}, "Al2": {"Vzz_1e21_V_per_m2": -0.11, "asymmetry": 0.0, "Vzz_axis": "along c", "isotope": "27Al", "quadrupole_coupling_size_MHz": 0.389, "highest_NQR_line_MHz": 0.117}}}, "ground_state": {"method": "r²SCAN", "program": "dft", "energy_above_hull_meV_per_atom": 9, "magnetic_order": "antiferromagnetic"}, "notes_on_the_results": {"notes": ["At Al2, a coarser mesh of k-points changes the gradient by 5%.", "By Löwdin's projections, Al1's p orbital along the axis of Vzz holds 0.86 electrons, and the two across it 0.80 each on average; Al2's p orbital along the axis of Vzz holds 0.82 electrons, and the two across it 0.80 each on average. These counts move charge from anions to cations, so they compare only between sites with like neighbours, and to about 0.03 electron. In our tests an imbalance of under 0.2 electron followed the gradient poorly.", "At Fe, Co1 and Co2, a coarser mesh of k-points may change the gradient by up to a quarter, or by 0.04 × 10²¹ V/m² where it is small."]}, "run_times": {"this_property": ["r²SCAN single point with electric field gradients, 2 runs (16 atoms, spin-polarised): 13 s (486 k-points) and 19 s (1,014 k-points) on 16 vCPUs (AMD EPYC).", "r²SCAN single point (16 atoms, 486 k-points, spin-polarised): 21 s on 16 vCPUs (AMD EPYC).", "Together these used 14 vCPU-minutes."]}}